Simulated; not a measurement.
{"formula": "La3BiTe2", "space_group": "Cmmm", "property": "Bader charges", "method": {"name": "r²SCAN+rVV10, with Bader's analysis of the density", "program": "our DFT code", "known_error": "In our tests on over 100 crystals, our DFT code's and VASP's mean charges of an element differed by 0.01 e in the median, and by about 0.3 e at most, in perchlorates, where our DFT code's match a calculation with all the electrons."}, "notes": ["A Bader charge is not an oxidation state: in a salt it's usually smaller, and in an alloy it also counts how the atoms share the space.", "Our own script averages the atoms' charges, and gives any maximum of the density on a bond between two like atoms of a non-metal or metalloid to those atoms.", "Electrons between the atoms, as in an electride, count as an atom's unless the density has a maximum there.", "The values leave out spin–orbit coupling."], "values": {"mean_charges_e": {"La": 1.52, "Bi": -1.64, "Te": -1.46}, "mean_basin_volumes_Å3": {"La": 25.0, "Bi": 46.0, "Te": 43.4}}, "structure": {"cell": {"a": 6.521, "b": 19.554, "c": 6.512}, "sites": [["La", "2a", 0, 0, 0], ["La", "2c", 0.5, 0, 0.5], ["La", "4i", 0, 0.3334, 0], ["La", "4j", 0, 0.1671, 0.5], ["Bi", "4i", 0, 0.1664, 0], ["Te", "2b", 0.5, 0, 0], ["Te", "2d", 0, 0, 0.5], ["Te", "4j", 0, 0.3337, 0.5]], "relaxed_in": "r²SCAN+rVV10", "starting_structure": "a calculated one from the Alexandria database"}, "ground_state": {"method": "r²SCAN+rVV10", "program": "our DFT code", "energy_above_hull_meV_per_atom": 0, "magnetic_order": "none"}, "run_times": {"this_property": ["Our DFT code, r²SCAN+rVV10 single point with Bader charges (12 atoms, 216 k-points): 21 s on 16 vCPUs (AMD EPYC)."]}}